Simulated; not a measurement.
{"formula": "Li13P4N10Cl3", "space_group": "Fm-3m", "property": "large polarons", "method": {"name": "r²SCAN, by Fröhlich's model and Feynman's solution of it, from the band masses, the Born charges and the vibrations at Γ", "program": "dft", "known_error": "In our tests on six simple semiconductors and halides, the electrons' coupling lay within 20% of the value that follows from measurements in five (listed by Devreese, arXiv:cond-mat/0004497) and was half of it in CuCl (whose measured phonon we took from memory), and holes, edges of d or f bands and compounds of Pb, Bi or Po weren't tested."}, "notes": ["Masses are in electron masses, at the polar phonons' energy from each band edge, and α is the Fröhlich coupling. The model leaves out short-range forces, which can trap a carrier whatever its α.", "The remaining notes are on the crystal's structure and ground state.", "The gap in r²SCAN is typically 20 to 30% too narrow, by our tests."], "caution": "Some of these results are doubtful; see the notes after them.", "values": {"electron_frohlich_coupling": null, "electron_polaron_binding_meV": null, "electron_polaron_mass_m_e": null, "hole_frohlich_coupling": null, "hole_polaron_binding_meV": null, "hole_polaron_mass_m_e": null, "mean_longitudinal_polar_phonon_meV": null}, "structure": {"cell": {"a": 13.852}, "sites": [["Li", "24e", 0.144, 0, 0], ["Li", "32f", 0.3718, 0.3718, 0.3718], ["Li", "48h", 0, 0.1821, 0.1821], ["P", "32f", 0.1776, 0.1776, 0.1776], ["N", "32f", 0.1123, 0.1123, 0.1123], ["N", "48g", 0.1133, 0.25, 0.25], ["Cl", "24e", 0.3162, 0, 0]], "relaxed_in": "r²SCAN", "starting_structure": "a measured one from the Crystallography Open Database"}, "ground_state": {"method": "r²SCAN", "program": "dft", "energy_above_hull_meV_per_atom": 0, "magnetic_order": "none"}, "notes_on_the_results": {"notes": ["A vibration at Γ is imaginary, at 48i cm⁻¹, so the crystal would distort. That vibration's kinetic energy is 55% Li and 43% Cl.", "ε∞ is 3.37. What follows is for the undistorted crystal, and leaves out any vibration that stays imaginary with the long wave's own field. By the others, 1/ε∞ − 1/ε₀, as a mean over directions, is 0.238. The longitudinal polar modes that screen most lie between 29 and 143 meV. One mean stands for them only roughly. Of all this, only ε∞ counts as a value.", "Electrons, at Γ: the conductivity mass is 0.68, and α uses ⟨√m⟩² = 0.68. Summed over the polar modes, α is 3.21, and with a mean phonon of 56 meV the length √(ħ/2mω) is 10.0 Å. The polaron is bound by 188 meV, and its mass is 1.3. None of these numbers for the electrons counts as a value, since the crystal would distort.", "Holes, at X: the conductivity mass is 1.8, and α uses ⟨√m⟩² = 2.1. Summed over the polar modes, α is 5.65, and with a mean phonon of 56 meV the length √(ħ/2mω) is 5.7 Å. The polaron is bound by 351 meV, and its mass is 9.5. The polaron's binding and mass are unsure, since so strongly coupled a carrier may well trap itself and hop, which a large polaron's model doesn't describe. None of these numbers for the holes counts as a value, since the crystal would distort, and since their band is so far from a parabola that the fitted conductivity mass may be far too light."]}, "run_times": {"this_property": ["r²SCAN DFPT Γ-point phonons, permittivity and Born charges with their ground state (60 atoms, 16 k-points, further k-points of its own for the field's response): 69 s on 16 vCPUs (AMD EPYC).", "r²SCAN single point with band energies, 2 runs (60 atoms, 16 k-points): 23 s (bands at 49 k-points) and 23 s (bands at 56 k-points) on 16 vCPUs (AMD EPYC).", "Together these used 31 vCPU-minutes."]}}